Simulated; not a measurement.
{"series": "H at the O vacancy of amorphous SiO₂ in a stack of SiO₂ on Si(001), by its depth at interface 1, Si(001) under SiO₂", "what_changes": "its depth, and with it the local bonds and strain, which differ from site to site", "about": "These values are gathered from the members' own records, and the series may have further members that aren't given here. A pair of members is compared in the methods that have both. The methods disagree on it if two put it in opposite orders, each by more than any stated margin, and it's otherwise too close to tell if one is within that margin. Signs are counted likewise. A percentage is null where the mean size is within the margin. Agreement between methods doesn't show that they're right.", "quantities": [{"quantity": "the binding energy against the free atoms or radicals, in eV, with the Fermi level at mid-gap in Si", "methods_and_checks": ["Plane-wave PAW DFT, with waves that fade out about a cutoff of 510 eV and end at 561, the one k-point (¼, ¼, ¼) and 0.01 eV of Gaussian smearing. The meta-GGA r²SCAN and the screened hybrid HSE06 each relaxed all the atoms, at a fixed lattice. The learned potential PET-MAD proposed the forms. Each defect is in its lowest held charge, and a group such as OH is whole unless a note says otherwise. A layer's band edges are calculated apart, in the same functional on a k-mesh, and lined up by the potential at its inner atoms. They are the bulk material's, and lack a thin layer's confinement, though a monolayer's are those of the lone sheet. A crystal's have r²SCAN's shift from spin–orbit coupling, which nothing else has, and a glass's lie in the tails of its bands. Against 10 measured activation energies of H₂'s reaction with dangling bonds and of the H's loss, with zero-point terms, HSE06 was 0.35 eV off on average (16% of their size). That missed our marks, but beat predicting no change between like cases. The others' mean misses were: HISS 0.36 eV (17%), r²SCAN 0.39 eV (18%). At the Si and Ge of a channel, its barriers counted from H₂ in the gas were on average 0.33 eV too low (21%), and its energies to free an H atom 0.48 eV too high (18%). Some of the measured barriers count from H₂ dissolved in the oxide, which could move that first error by 0.1 eV (6%) either way. Those are all in Si, SiGe, SiC or SiO₂, and no other material's, passivant's or step's energy was checked. r²SCAN's anharmonic X–H stretches were on average 2.6% from 12 measured ones, some of them on free surfaces. That failed our check, as it did no better between like cases than predicting no change. Against 10 measured levels of dangling bonds at Si and SiC under SiO₂, HSE06 was 0.58 eV off on average (28% of the gap). That failed our check, as it did no better between like cases than predicting no change. On Si its +1/0 levels were on average 0.31 eV too low (28%), and its 0/−1 levels 0.13 eV too high (12%). On SiC those of a C adatom over a second-layer C, which may not be the measured centre, were 2.01 eV too high (62%). Against 46 measured levels of main-group defects in bulk crystals, placed in the middle of such stacks' channels, HSE06 gave a value for 43, and was 0.13 eV off on average (7% of the gap). That missed our marks, but beat predicting no change between like cases. Against 24 measured levels of transition metals placed likewise, HSE06 was 0.18 eV off on average (13% of the gap). That passed our check. Against 9 measured levels in insulators, which are less surely assigned, HSE06 gave a value for 7, and was 0.54 eV off on average (8% of the insulator's calculated gap), mostly too low. That missed our marks, but beat predicting no change between like cases. Against 36 measured valence offsets at insulators, HSE06 was 0.73 eV off on average (36% of their size), mostly too low. That missed our marks, but beat predicting no change between like cases. HSE06's isotropic hyperfine couplings were a median of 22% from 9 measured ones. That missed our marks, but beat predicting no change between like cases. For SiO₂ on Si(001), the HSE06 barrier for holes from Si into amorphous SiO₂, as a mean over its interfaces, is 0.74 eV (17%) under the median of 4 laboratories' measurements. For SiO₂ on Si(001), the HSE06 barrier for electrons from the valence edge of Si into amorphous SiO₂, as a mean over its interfaces, is 0.49 eV (12%) under the median of 2 laboratories' measurements."], "members": [{"member": "at a depth of -0.3 Å (O189, which was bonded to two Si)", "note": "At mid-gap HSE06 has the charge 0 when bare, and +1 with the passivant. Bare: In HSE06 these atoms have left their sites in the clean stack, by up to 1.7 Å: in charge +2, O256. The energies and levels of such a charge include that rearrangement. Bare: In HSE06's charge +2 the defect's rebonding has left Si123 short of a bond, about 6 Å away and 1.6 Å into the Si from interface 1, Si(001) under SiO₂. A carrier on such an atom counts as staying at the defect, but the place given and the model of the images don't follow it there. ", "HSE06": 1.34, "HISS": 1.4, "r²SCAN": 1.4}, {"member": "at a depth of 0.5 Å (O197, which was bonded to two Si)", "note": "At mid-gap HSE06 has the charge 0 when bare, and +1 with the passivant. In HSE06's charge +3 the passivant has left the vacancy's neighbours, and bonds only to O251. That charge's energies and levels are those of the open vacancy with the passivant beside it. In HSE06's charge +2 the passivant has left the vacancy's neighbours, and bonds only to O251. That charge's energies and levels are those of the open vacancy with the passivant beside it. With the passivant: In HSE06's charge +3 and +2 the defect's rebonding has left Si121 short of a bond, about 4 Å away and 1.6 Å into the Si from interface 1, Si(001) under SiO₂. A carrier on such an atom counts as staying at the defect, but the place given and the model of the images don't follow it there. ", "HSE06": 1.52, "HISS": 1.59, "r²SCAN": 1.57}, {"member": "at a depth of 1.1 Å (O238, which was bonded to two Si)", "note": "At mid-gap HSE06 has the charge 0 when bare, and +1 with the passivant. In HSE06's charge +3 the passivant has left the vacancy's neighbours, and bonds only to O202. That charge's energies and levels are those of the open vacancy with the passivant beside it.", "HSE06": 1.69, "HISS": 1.76, "r²SCAN": 1.74}, {"member": "at a depth of 5.3 Å (O201, which was bonded to two Si)", "note": "At mid-gap HSE06 has the charge 0 when bare, and +1 with the passivant.", "HSE06": 1.27, "HISS": 1.35, "r²SCAN": 1.33}], "agreement": {"margin": 0.05, "all methods": {"on_each_member's_sign": {"agree": 4, "disagree": 0}, "on_each_pair's_order": {"agree": 5, "disagree": 0, "too_close_to_tell": 1}}, "HISS against HSE06": {"on_each_member's_sign": {"agree": 4, "disagree": 0}, "on_each_pair's_order": {"agree": 5, "disagree": 0, "too_close_to_tell": 1}, "mean_difference": 0.07, "mean_absolute_difference_as_percent_of_the_mean_size": 4.8, "mean_absolute_difference_in_changes_between_members_as_percent_of_their_mean_size": 4.2}, "r²SCAN against HSE06": {"on_each_member's_sign": {"agree": 4, "disagree": 0}, "on_each_pair's_order": {"agree": 6, "disagree": 0}, "mean_difference": 0.055, "mean_absolute_difference_as_percent_of_the_mean_size": 3.8, "mean_absolute_difference_in_changes_between_members_as_percent_of_their_mean_size": 2.8}}}, {"quantity": "the energy that passivation takes up, in eV, with atoms exchanged with their elements and the Fermi level at mid-gap in Si", "methods_and_checks": ["Plane-wave PAW DFT, with waves that fade out about a cutoff of 510 eV and end at 561, the one k-point (¼, ¼, ¼) and 0.01 eV of Gaussian smearing. The meta-GGA r²SCAN and the screened hybrid HSE06 each relaxed all the atoms, at a fixed lattice. The learned potential PET-MAD proposed the forms. Each defect is in its lowest held charge, and a group such as OH is whole unless a note says otherwise. A layer's band edges are calculated apart, in the same functional on a k-mesh, and lined up by the potential at its inner atoms. They are the bulk material's, and lack a thin layer's confinement, though a monolayer's are those of the lone sheet. A crystal's have r²SCAN's shift from spin–orbit coupling, which nothing else has, and a glass's lie in the tails of its bands. Against 10 measured activation energies of H₂'s reaction with dangling bonds and of the H's loss, with zero-point terms, HSE06 was 0.35 eV off on average (16% of their size). That missed our marks, but beat predicting no change between like cases. The others' mean misses were: HISS 0.36 eV (17%), r²SCAN 0.39 eV (18%). At the Si and Ge of a channel, its barriers counted from H₂ in the gas were on average 0.33 eV too low (21%), and its energies to free an H atom 0.48 eV too high (18%). Some of the measured barriers count from H₂ dissolved in the oxide, which could move that first error by 0.1 eV (6%) either way. Those are all in Si, SiGe, SiC or SiO₂, and no other material's, passivant's or step's energy was checked. r²SCAN's anharmonic X–H stretches were on average 2.6% from 12 measured ones, some of them on free surfaces. That failed our check, as it did no better between like cases than predicting no change. Against 10 measured levels of dangling bonds at Si and SiC under SiO₂, HSE06 was 0.58 eV off on average (28% of the gap). That failed our check, as it did no better between like cases than predicting no change. On Si its +1/0 levels were on average 0.31 eV too low (28%), and its 0/−1 levels 0.13 eV too high (12%). On SiC those of a C adatom over a second-layer C, which may not be the measured centre, were 2.01 eV too high (62%). Against 46 measured levels of main-group defects in bulk crystals, placed in the middle of such stacks' channels, HSE06 gave a value for 43, and was 0.13 eV off on average (7% of the gap). That missed our marks, but beat predicting no change between like cases. Against 24 measured levels of transition metals placed likewise, HSE06 was 0.18 eV off on average (13% of the gap). That passed our check. Against 9 measured levels in insulators, which are less surely assigned, HSE06 gave a value for 7, and was 0.54 eV off on average (8% of the insulator's calculated gap), mostly too low. That missed our marks, but beat predicting no change between like cases. Against 36 measured valence offsets at insulators, HSE06 was 0.73 eV off on average (36% of their size), mostly too low. That missed our marks, but beat predicting no change between like cases. HSE06's isotropic hyperfine couplings were a median of 22% from 9 measured ones. That missed our marks, but beat predicting no change between like cases. For SiO₂ on Si(001), the HSE06 barrier for holes from Si into amorphous SiO₂, as a mean over its interfaces, is 0.74 eV (17%) under the median of 4 laboratories' measurements. For SiO₂ on Si(001), the HSE06 barrier for electrons from the valence edge of Si into amorphous SiO₂, as a mean over its interfaces, is 0.49 eV (12%) under the median of 2 laboratories' measurements."], "members": [{"member": "at a depth of -0.3 Å (O189, which was bonded to two Si)", "note": "At mid-gap HSE06 has the charge 0 when bare, and +1 with the passivant. Bare: In HSE06 these atoms have left their sites in the clean stack, by up to 1.7 Å: in charge +2, O256. The energies and levels of such a charge include that rearrangement. Bare: In HSE06's charge +2 the defect's rebonding has left Si123 short of a bond, about 6 Å away and 1.6 Å into the Si from interface 1, Si(001) under SiO₂. A carrier on such an atom counts as staying at the defect, but the place given and the model of the images don't follow it there. ", "HSE06": 0.93, "HISS": 0.86, "r²SCAN": 0.93}, {"member": "at a depth of 0.5 Å (O197, which was bonded to two Si)", "note": "At mid-gap HSE06 has the charge 0 when bare, and +1 with the passivant. In HSE06's charge +3 the passivant has left the vacancy's neighbours, and bonds only to O251. That charge's energies and levels are those of the open vacancy with the passivant beside it. In HSE06's charge +2 the passivant has left the vacancy's neighbours, and bonds only to O251. That charge's energies and levels are those of the open vacancy with the passivant beside it. With the passivant: In HSE06's charge +3 and +2 the defect's rebonding has left Si121 short of a bond, about 4 Å away and 1.6 Å into the Si from interface 1, Si(001) under SiO₂. A carrier on such an atom counts as staying at the defect, but the place given and the model of the images don't follow it there. ", "HSE06": 0.74, "HISS": 0.67, "r²SCAN": 0.76}, {"member": "at a depth of 1.1 Å (O238, which was bonded to two Si)", "note": "At mid-gap HSE06 has the charge 0 when bare, and +1 with the passivant. In HSE06's charge +3 the passivant has left the vacancy's neighbours, and bonds only to O202. That charge's energies and levels are those of the open vacancy with the passivant beside it.", "HSE06": 0.58, "HISS": 0.51, "r²SCAN": 0.6}, {"member": "at a depth of 5.3 Å (O201, which was bonded to two Si)", "note": "At mid-gap HSE06 has the charge 0 when bare, and +1 with the passivant.", "HSE06": 1.0, "HISS": 0.92, "r²SCAN": 1.0}], "agreement": {"margin": 0.05, "all methods": {"on_each_member's_sign": {"agree": 4, "disagree": 0}, "on_each_pair's_order": {"agree": 6, "disagree": 0}}, "HISS against HSE06": {"on_each_member's_sign": {"agree": 4, "disagree": 0}, "on_each_pair's_order": {"agree": 6, "disagree": 0}, "mean_difference": -0.0725, "mean_absolute_difference_as_percent_of_the_mean_size": 8.9, "mean_absolute_difference_in_changes_between_members_as_percent_of_their_mean_size": 2.1}, "r²SCAN against HSE06": {"on_each_member's_sign": {"agree": 4, "disagree": 0}, "on_each_pair's_order": {"agree": 6, "disagree": 0}, "mean_difference": 0.01, "mean_absolute_difference_as_percent_of_the_mean_size": 1.2, "mean_absolute_difference_in_changes_between_members_as_percent_of_their_mean_size": 5.5}}}, {"quantity": "the level +1/0 with the passivant, in eV over the valence edge of Si", "methods_and_checks": ["Plane-wave PAW DFT, with waves that fade out about a cutoff of 510 eV and end at 561, the one k-point (¼, ¼, ¼) and 0.01 eV of Gaussian smearing. The meta-GGA r²SCAN and the screened hybrid HSE06 each relaxed all the atoms, at a fixed lattice. The learned potential PET-MAD proposed the forms. Each defect is in its lowest held charge, and a group such as OH is whole unless a note says otherwise. A layer's band edges are calculated apart, in the same functional on a k-mesh, and lined up by the potential at its inner atoms. They are the bulk material's, and lack a thin layer's confinement, though a monolayer's are those of the lone sheet. A crystal's have r²SCAN's shift from spin–orbit coupling, which nothing else has, and a glass's lie in the tails of its bands. Against 10 measured activation energies of H₂'s reaction with dangling bonds and of the H's loss, with zero-point terms, HSE06 was 0.35 eV off on average (16% of their size). That missed our marks, but beat predicting no change between like cases. The others' mean misses were: HISS 0.36 eV (17%), r²SCAN 0.39 eV (18%). At the Si and Ge of a channel, its barriers counted from H₂ in the gas were on average 0.33 eV too low (21%), and its energies to free an H atom 0.48 eV too high (18%). Some of the measured barriers count from H₂ dissolved in the oxide, which could move that first error by 0.1 eV (6%) either way. Those are all in Si, SiGe, SiC or SiO₂, and no other material's, passivant's or step's energy was checked. r²SCAN's anharmonic X–H stretches were on average 2.6% from 12 measured ones, some of them on free surfaces. That failed our check, as it did no better between like cases than predicting no change. Against 10 measured levels of dangling bonds at Si and SiC under SiO₂, HSE06 was 0.58 eV off on average (28% of the gap). That failed our check, as it did no better between like cases than predicting no change. On Si its +1/0 levels were on average 0.31 eV too low (28%), and its 0/−1 levels 0.13 eV too high (12%). On SiC those of a C adatom over a second-layer C, which may not be the measured centre, were 2.01 eV too high (62%). Against 46 measured levels of main-group defects in bulk crystals, placed in the middle of such stacks' channels, HSE06 gave a value for 43, and was 0.13 eV off on average (7% of the gap). That missed our marks, but beat predicting no change between like cases. Against 24 measured levels of transition metals placed likewise, HSE06 was 0.18 eV off on average (13% of the gap). That passed our check. Against 9 measured levels in insulators, which are less surely assigned, HSE06 gave a value for 7, and was 0.54 eV off on average (8% of the insulator's calculated gap), mostly too low. That missed our marks, but beat predicting no change between like cases. Against 36 measured valence offsets at insulators, HSE06 was 0.73 eV off on average (36% of their size), mostly too low. That missed our marks, but beat predicting no change between like cases. HSE06's isotropic hyperfine couplings were a median of 22% from 9 measured ones. That missed our marks, but beat predicting no change between like cases. For SiO₂ on Si(001), the HSE06 barrier for holes from Si into amorphous SiO₂, as a mean over its interfaces, is 0.74 eV (17%) under the median of 4 laboratories' measurements. For SiO₂ on Si(001), the HSE06 barrier for electrons from the valence edge of Si into amorphous SiO₂, as a mean over its interfaces, is 0.49 eV (12%) under the median of 2 laboratories' measurements."], "members": [{"member": "at a depth of -0.3 Å (O189, which was bonded to two Si)", "note": "Bare: In HSE06 these atoms have left their sites in the clean stack, by up to 1.7 Å: in charge +2, O256. The energies and levels of such a charge include that rearrangement. Bare: In HSE06's charge +2 the defect's rebonding has left Si123 short of a bond, about 6 Å away and 1.6 Å into the Si from interface 1, Si(001) under SiO₂. A carrier on such an atom counts as staying at the defect, but the place given and the model of the images don't follow it there. ", "HSE06": 0.71, "HISS": 0.86, "TASK": 0.52, "r²SCAN": 0.42}, {"member": "at a depth of 0.5 Å (O197, which was bonded to two Si)", "note": "In HSE06's charge +3 the passivant has left the vacancy's neighbours, and bonds only to O251. That charge's energies and levels are those of the open vacancy with the passivant beside it. In HSE06's charge +2 the passivant has left the vacancy's neighbours, and bonds only to O251. That charge's energies and levels are those of the open vacancy with the passivant beside it. With the passivant: In HSE06's charge +3 and +2 the defect's rebonding has left Si121 short of a bond, about 4 Å away and 1.6 Å into the Si from interface 1, Si(001) under SiO₂. A carrier on such an atom counts as staying at the defect, but the place given and the model of the images don't follow it there. ", "HSE06": 0.97, "HISS": 1.13, "TASK": 0.78, "r²SCAN": 0.68}, {"member": "at a depth of 1.1 Å (O238, which was bonded to two Si)", "note": "In HSE06 these two charges are never the lowest together. In HSE06's charge +3 the passivant has left the vacancy's neighbours, and bonds only to O202. That charge's energies and levels are those of the open vacancy with the passivant beside it.", "HSE06": 1.4, "HISS": 1.55, "TASK": 1.44, "r²SCAN": 1.08}, {"member": "at a depth of 5.3 Å (O201, which was bonded to two Si)", "HSE06": 0.99, "HISS": 1.16, "TASK": 0.89, "r²SCAN": 0.66}], "agreement": {"margin": 0.05, "HISS against HSE06": {"on_each_member's_sign": {"agree": 4, "disagree": 0}, "on_each_pair's_order": {"agree": 5, "disagree": 0, "too_close_to_tell": 1}, "mean_difference": 0.158, "mean_absolute_difference_as_percent_of_the_mean_size": 15.5, "mean_absolute_difference_in_changes_between_members_as_percent_of_their_mean_size": 3.3}, "TASK against HSE06": {"on_each_member's_sign": {"agree": 4, "disagree": 0}, "on_each_pair's_order": {"agree": 5, "disagree": 0, "too_close_to_tell": 1}, "mean_difference": -0.11, "mean_absolute_difference_as_percent_of_the_mean_size": 12.8, "mean_absolute_difference_in_changes_between_members_as_percent_of_their_mean_size": 37.3}, "r²SCAN against HSE06": {"on_each_member's_sign": {"agree": 4, "disagree": 0}, "on_each_pair's_order": {"agree": 5, "disagree": 0, "too_close_to_tell": 1}, "mean_difference": -0.307, "mean_absolute_difference_as_percent_of_the_mean_size": 30.2, "mean_absolute_difference_in_changes_between_members_as_percent_of_their_mean_size": 7.2}}}, {"quantity": "the level 0/−1 with the passivant, in eV over the valence edge of Si", "methods_and_checks": ["Plane-wave PAW DFT, with waves that fade out about a cutoff of 510 eV and end at 561, the one k-point (¼, ¼, ¼) and 0.01 eV of Gaussian smearing. The meta-GGA r²SCAN and the screened hybrid HSE06 each relaxed all the atoms, at a fixed lattice. The learned potential PET-MAD proposed the forms. Each defect is in its lowest held charge, and a group such as OH is whole unless a note says otherwise. A layer's band edges are calculated apart, in the same functional on a k-mesh, and lined up by the potential at its inner atoms. They are the bulk material's, and lack a thin layer's confinement, though a monolayer's are those of the lone sheet. A crystal's have r²SCAN's shift from spin–orbit coupling, which nothing else has, and a glass's lie in the tails of its bands. Against 10 measured activation energies of H₂'s reaction with dangling bonds and of the H's loss, with zero-point terms, HSE06 was 0.35 eV off on average (16% of their size). That missed our marks, but beat predicting no change between like cases. The others' mean misses were: HISS 0.36 eV (17%), r²SCAN 0.39 eV (18%). At the Si and Ge of a channel, its barriers counted from H₂ in the gas were on average 0.33 eV too low (21%), and its energies to free an H atom 0.48 eV too high (18%). Some of the measured barriers count from H₂ dissolved in the oxide, which could move that first error by 0.1 eV (6%) either way. Those are all in Si, SiGe, SiC or SiO₂, and no other material's, passivant's or step's energy was checked. r²SCAN's anharmonic X–H stretches were on average 2.6% from 12 measured ones, some of them on free surfaces. That failed our check, as it did no better between like cases than predicting no change. Against 10 measured levels of dangling bonds at Si and SiC under SiO₂, HSE06 was 0.58 eV off on average (28% of the gap). That failed our check, as it did no better between like cases than predicting no change. On Si its +1/0 levels were on average 0.31 eV too low (28%), and its 0/−1 levels 0.13 eV too high (12%). On SiC those of a C adatom over a second-layer C, which may not be the measured centre, were 2.01 eV too high (62%). Against 46 measured levels of main-group defects in bulk crystals, placed in the middle of such stacks' channels, HSE06 gave a value for 43, and was 0.13 eV off on average (7% of the gap). That missed our marks, but beat predicting no change between like cases. Against 24 measured levels of transition metals placed likewise, HSE06 was 0.18 eV off on average (13% of the gap). That passed our check. Against 9 measured levels in insulators, which are less surely assigned, HSE06 gave a value for 7, and was 0.54 eV off on average (8% of the insulator's calculated gap), mostly too low. That missed our marks, but beat predicting no change between like cases. Against 36 measured valence offsets at insulators, HSE06 was 0.73 eV off on average (36% of their size), mostly too low. That missed our marks, but beat predicting no change between like cases. HSE06's isotropic hyperfine couplings were a median of 22% from 9 measured ones. That missed our marks, but beat predicting no change between like cases. For SiO₂ on Si(001), the HSE06 barrier for holes from Si into amorphous SiO₂, as a mean over its interfaces, is 0.74 eV (17%) under the median of 4 laboratories' measurements. For SiO₂ on Si(001), the HSE06 barrier for electrons from the valence edge of Si into amorphous SiO₂, as a mean over its interfaces, is 0.49 eV (12%) under the median of 2 laboratories' measurements."], "members": [{"member": "at a depth of -0.3 Å (O189, which was bonded to two Si)", "note": "Bare: In HSE06 these atoms have left their sites in the clean stack, by up to 1.7 Å: in charge +2, O256. The energies and levels of such a charge include that rearrangement. Bare: In HSE06's charge +2 the defect's rebonding has left Si123 short of a bond, about 6 Å away and 1.6 Å into the Si from interface 1, Si(001) under SiO₂. A carrier on such an atom counts as staying at the defect, but the place given and the model of the images don't follow it there. ", "HSE06": 0.97, "HISS": 1.36, "TASK": 0.96, "r²SCAN": 0.8}, {"member": "at a depth of 0.5 Å (O197, which was bonded to two Si)", "note": "In HSE06's charge +3 the passivant has left the vacancy's neighbours, and bonds only to O251. That charge's energies and levels are those of the open vacancy with the passivant beside it. In HSE06's charge +2 the passivant has left the vacancy's neighbours, and bonds only to O251. That charge's energies and levels are those of the open vacancy with the passivant beside it. With the passivant: In HSE06's charge +3 and +2 the defect's rebonding has left Si121 short of a bond, about 4 Å away and 1.6 Å into the Si from interface 1, Si(001) under SiO₂. A carrier on such an atom counts as staying at the defect, but the place given and the model of the images don't follow it there. ", "HSE06": 0.99, "TASK": 0.62, "r²SCAN": 0.75}, {"member": "at a depth of 1.1 Å (O238, which was bonded to two Si)", "note": "In HSE06 these two charges are never the lowest together. In HSE06's charge +3 the passivant has left the vacancy's neighbours, and bonds only to O202. That charge's energies and levels are those of the open vacancy with the passivant beside it.", "HSE06": 1.36, "HISS": 1.73, "TASK": 1.39, "r²SCAN": 1.13}, {"member": "at a depth of 5.3 Å (O201, which was bonded to two Si)", "HISS": 1.72, "TASK": 1.26, "r²SCAN": 1.17}]}, {"quantity": "the level +3/+1 with the passivant, in eV over the valence edge of Si", "methods_and_checks": ["Plane-wave PAW DFT, with waves that fade out about a cutoff of 510 eV and end at 561, the one k-point (¼, ¼, ¼) and 0.01 eV of Gaussian smearing. The meta-GGA r²SCAN and the screened hybrid HSE06 each relaxed all the atoms, at a fixed lattice. The learned potential PET-MAD proposed the forms. Each defect is in its lowest held charge, and a group such as OH is whole unless a note says otherwise. A layer's band edges are calculated apart, in the same functional on a k-mesh, and lined up by the potential at its inner atoms. They are the bulk material's, and lack a thin layer's confinement, though a monolayer's are those of the lone sheet. A crystal's have r²SCAN's shift from spin–orbit coupling, which nothing else has, and a glass's lie in the tails of its bands. Against 10 measured activation energies of H₂'s reaction with dangling bonds and of the H's loss, with zero-point terms, HSE06 was 0.35 eV off on average (16% of their size). That missed our marks, but beat predicting no change between like cases. The others' mean misses were: HISS 0.36 eV (17%), r²SCAN 0.39 eV (18%). At the Si and Ge of a channel, its barriers counted from H₂ in the gas were on average 0.33 eV too low (21%), and its energies to free an H atom 0.48 eV too high (18%). Some of the measured barriers count from H₂ dissolved in the oxide, which could move that first error by 0.1 eV (6%) either way. Those are all in Si, SiGe, SiC or SiO₂, and no other material's, passivant's or step's energy was checked. r²SCAN's anharmonic X–H stretches were on average 2.6% from 12 measured ones, some of them on free surfaces. That failed our check, as it did no better between like cases than predicting no change. Against 10 measured levels of dangling bonds at Si and SiC under SiO₂, HSE06 was 0.58 eV off on average (28% of the gap). That failed our check, as it did no better between like cases than predicting no change. On Si its +1/0 levels were on average 0.31 eV too low (28%), and its 0/−1 levels 0.13 eV too high (12%). On SiC those of a C adatom over a second-layer C, which may not be the measured centre, were 2.01 eV too high (62%). Against 46 measured levels of main-group defects in bulk crystals, placed in the middle of such stacks' channels, HSE06 gave a value for 43, and was 0.13 eV off on average (7% of the gap). That missed our marks, but beat predicting no change between like cases. Against 24 measured levels of transition metals placed likewise, HSE06 was 0.18 eV off on average (13% of the gap). That passed our check. Against 9 measured levels in insulators, which are less surely assigned, HSE06 gave a value for 7, and was 0.54 eV off on average (8% of the insulator's calculated gap), mostly too low. That missed our marks, but beat predicting no change between like cases. Against 36 measured valence offsets at insulators, HSE06 was 0.73 eV off on average (36% of their size), mostly too low. That missed our marks, but beat predicting no change between like cases. HSE06's isotropic hyperfine couplings were a median of 22% from 9 measured ones. That missed our marks, but beat predicting no change between like cases. For SiO₂ on Si(001), the HSE06 barrier for holes from Si into amorphous SiO₂, as a mean over its interfaces, is 0.74 eV (17%) under the median of 4 laboratories' measurements. For SiO₂ on Si(001), the HSE06 barrier for electrons from the valence edge of Si into amorphous SiO₂, as a mean over its interfaces, is 0.49 eV (12%) under the median of 2 laboratories' measurements."], "members": [{"member": "at a depth of 0.5 Å (O197, which was bonded to two Si)", "note": "In HSE06's charge +3 the passivant has left the vacancy's neighbours, and bonds only to O251. That charge's energies and levels are those of the open vacancy with the passivant beside it. In HSE06's charge +2 the passivant has left the vacancy's neighbours, and bonds only to O251. That charge's energies and levels are those of the open vacancy with the passivant beside it. With the passivant: In HSE06's charge +3 and +2 the defect's rebonding has left Si121 short of a bond, about 4 Å away and 1.6 Å into the Si from interface 1, Si(001) under SiO₂. A carrier on such an atom counts as staying at the defect, but the place given and the model of the images don't follow it there. "}, {"member": "at a depth of 1.1 Å (O238, which was bonded to two Si)", "note": "In HSE06's charge +3 the passivant has left the vacancy's neighbours, and bonds only to O202. That charge's energies and levels are those of the open vacancy with the passivant beside it.", "HSE06": -1.34, "HISS": -1.26, "TASK": -2.01, "r²SCAN": -1.6}]}]}